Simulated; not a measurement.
{"formula": "Ti3TaMo", "space_group": "C2/m", "property": "orbital make-up of the electronic states", "method": {"name": "r²SCAN, with Löwdin's projections of the states", "program": "our DFT code", "known_error": "In our tests on 61 crystals, our DFT code and VASP agreed within 0.05 eV on a centre and 1 point on a share nine times in ten, but another choice of orbitals often changes a share by 10 to 60% of itself, and typically moves a centre by 0.1 eV, or by 0.3 for an early metal's d and 0.7 for a metal's p."}, "notes": ["Our DFT code projects the states on free atoms' orbitals, made orthogonal by Löwdin's method, and our own script averages over energy, so counts and shares are approximate.", "A shell's centre is the mean energy of the middle 80% of its filled states, over all its element's atoms, and its marks are the means around their 10% and 90% points. Its count includes its share of the bonds, so a formally empty shell has one too.", "Energies are from the Fermi level, and states are counted down to −17 eV. A shell may have gaps between its marks, so its centre is a mean and needn't be a level. Weight in a distant band can pull a mark far out, and the centre too.", "Densities of states are of both spins, and are converged to about 5%, except beside narrow peaks and in dips. Those at the Fermi level are averaged over about 0.1 eV, so beside a steep edge they take in its tail.", "The rest of the states lies in shells that aren't named, such as most elements' outer s, or in no orbital, as between the atoms. Most metals' empty p shells aren't projected on, so their neighbours' counts and shares take in part of that weight.", "These states are calculated without spin–orbit coupling, which would split Ta 5d."], "caution": "The crystal's structure or ground state is in some doubt; see the notes after the results.", "structure": {"cell": {"a": 16.279, "b": 3.196, "c": 6.628, "beta": 101.37}, "sites": [["Ti", "4i", 0.0019, 0, 0.2199], ["Ti", "4i", 0.1919, 0, 0.8643], ["Ti", "4i", 0.4076, 0, 0.4545], ["Ta", "4i", 0.199, 0, 0.3441], ["Mo", "4i", 0.3959, 0, 0.9368]], "relaxed_in": "r²SCAN", "starting_structure": "a calculated one from the Alexandria database"}, "values": {"filled_shells": {"Ti 3d": {"electrons_per_atom": 2.9, "centre_eV": -1.24, "lower_mark_eV": -2.9, "upper_mark_eV": -0.2}, "Ta 5d": {"electrons_per_atom": 4.1, "centre_eV": -1.74, "lower_mark_eV": -3.4, "upper_mark_eV": -0.4}, "Mo 4d": {"electrons_per_atom": 5.6, "centre_eV": -1.84, "lower_mark_eV": -3.3, "upper_mark_eV": -0.5}}, "states_at_the_fermi_level_per_eV_per_atom": 1.17, "mean_states_per_eV_per_atom_in_ranges_from_the_fermi_level": {"−1.5 to 0 eV": 1.48, "−0.3 to 0 eV": 1.28, "0 to 0.3 eV": 1.14, "0 to 1.5 eV": 0.89}, "shares_at_the_fermi_level_percent": {"Ti 3d": 59, "Ta 5d": 14, "Mo 4d": 11, "the rest": 17}, "states_at_the_fermi_level_per_eV_per_atom_of_its_element": {"Ti 3d": 1.14, "Ta 5d": 0.83, "Mo 4d": 0.62}}, "ground_state": {"method": "r²SCAN", "program": "our DFT code", "energy_above_hull_meV_per_atom": 55, "magnetic_order": "antiferromagnetic"}, "notes_on_the_results": {"notes": ["Within 1.5 eV of the Fermi level the density of states, per eV and atom and averaged over about 0.1 eV, is highest (1.70) at −0.50 eV. It stays above half of that from −1.68 to +0.88 eV, which reaches beyond those 1.5 eV. Within 1.5 eV of the Fermi level it is lowest (0.56) at +1.25 eV.", "The remaining notes are on the crystal's structure and ground state.", "Only some starts reach its moments, and DFT often gives such a metal moments that the real one lacks, so this one's may not be real."]}, "run_times": {"this_property": ["Our DFT code, r²SCAN single point with density of states (20 atoms, 180 k-points, 990-point k-mesh for the density of states, spin-polarised): 4.4 min on 16 vCPUs (AMD EPYC)."]}}